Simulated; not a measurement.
{"formula": "SrZnCo(PO4)2", "space_group": "P-1", "property": "Bader charges", "method": {"name": "r²SCAN+U (U = 2.3 eV on Co), with Bader's analysis of the density", "program": "our DFT code", "known_error": "In our tests on over 100 crystals, our DFT code's and VASP's mean charges of an element differed by 0.01 e in the median, and by about 0.3 e at most, in perchlorates, where our DFT code's match a calculation with all the electrons."}, "notes": ["Sites are numbered by element in the order of the structure's list, and are given only where an element's atoms differ by 0.05 e or more.", "A Bader charge is not an oxidation state: in a salt it's usually smaller, and in an alloy it also counts how the atoms share the space.", "Our own script averages the atoms' charges, and gives any maximum of the density on a bond between two like atoms of a non-metal or metalloid to those atoms.", "The remaining notes are on the crystal's structure and ground state.", "In our tests on oxides, the gap in r²SCAN with a U missed measured ones by 0.5 eV on average, and was about as often too wide as too narrow.", "r²SCAN+U can choose the wrong magnetic order, or give one to a crystal that really has none."], "structure": {"cell": {"a": 5.443, "b": 6.843, "c": 9.306, "alpha": 110.42, "beta": 101.87, "gamma": 98.04}, "sites": [["Sr", "2i", 0.2428, 0.2981, 0.0498], ["Zn", "2i", 0.0114, 0.1137, 0.3586], ["Co", "2i", 0.3628, 0.6502, 0.4417], ["P", "2i", 0.1594, 0.4776, 0.6994], ["P", "2i", 0.3977, 0.922, 0.2323], ["O", "2i", 0.0067, 0.2449, 0.5837], ["O", "2i", 0.0468, 0.3852, 0.3106], ["O", "2i", 0.1992, 0.9469, 0.1014], ["O", "2i", 0.2608, 0.5034, 0.8701], ["O", "2i", 0.3275, 0.0278, 0.7865], ["O", "2i", 0.336, 0.6978, 0.2334], ["O", "2i", 0.3736, 0.0869, 0.3929], ["O", "2i", 0.3818, 0.5487, 0.6345]], "relaxed_in": "r²SCAN+U (U = 2.3 eV on Co)", "starting_structure": "a calculated one from the Materials Project"}, "values": {"mean_charges_e": {"Sr": 1.71, "Zn": 1.41, "Co": 1.45, "P": 3.87, "O": -1.54}, "charges_of_unlike_sites_e": {"O1": -1.51, "O2": -1.52, "O3": -1.58, "O4": -1.58, "O5": -1.53, "O6": -1.55, "O7": -1.5, "O8": -1.54}, "mean_basin_volumes_Å3": {"Sr": 17.1, "Zn": 9.7, "Co": 9.3, "P": 2.8, "O": 14.1}}, "ground_state": {"method": "r²SCAN+U", "program": "our DFT code", "energy_above_hull_meV_per_atom": 10, "magnetic_order": "antiferromagnetic"}, "run_times": {"this_property": ["Our DFT code, r²SCAN+U single point with Bader charges (52 atoms, 80 k-points, spin-polarised): 2.2 min on 16 vCPUs (AMD EPYC)."]}}